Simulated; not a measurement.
{"formula": "Sr2SeO5", "space_group": "I4mm", "property": "surface energy and band edges", "of": {"face": "(3 1 0)", "terminations": ["half a plane of Sr, with O at 0.13 Å beneath it as cut", "half a plane of Sr, with O at 0.14 Å beneath it as cut"]}, "method": {"name": "r²SCAN on a slab", "program": "dft"}, "notes": ["The cut leaves half of one plane on each side, and a face that ends in a whole plane can have very different values.", "The cut breaks 24.4 Sr–O (2.58 to 2.89 Å) and 3.1 Se–O (1.77 Å) bonds per nm², for the two new faces together.", "The slab's two sides differ, so its energy and stress are their means, and any pair of numbers is in the order of the terminations.", "The slab is bare and stoichiometric. A learned potential (PET-OMat) chose its cut and starting positions, from which r²SCAN relaxed it, with its middle held.", "The remaining notes are on the crystal's structure and ground state.", "The gap in r²SCAN is typically 20 to 30% too narrow, by our tests."], "caution": "Some of these results are doubtful; see the notes after them.", "values": {"mean_surface_energy_J_per_m2": null, "ionisation_energy_eV": null, "electron_affinity_eV": null}, "structure": {"cell": {"a": 5.742, "c": 7.209}, "sites": [["Sr", "4b", 0, 0.5, 0], ["Se", "2a", 0, 0, 0.2314], ["O", "2a", 0, 0, 0.0017], ["O", "8c", 0.2128, 0.2128, 0.2826]], "relaxed_in": "r²SCAN", "starting_structure": "a calculated one from the Alexandria database", "slab": {"atoms": 72, "thickness_A": 16.3, "surface_cell": {"a": 7.21, "b": 9.77, "gamma": 111.7}}}, "ground_state": {"method": "r²SCAN", "program": "dft", "energy_above_hull_meV_per_atom": 89, "magnetic_order": "none"}, "notes_on_the_results": {"notes": ["More than 3.5 Å below the face, neighbouring atoms move 0.5 Å against each other as the slab relaxes, so it may no longer be a piece of this crystal. So its figures are unreliable, and none is given as a value."], "on_the_method": {"known_error": "None applies, since it gives no value."}}, "run_times": {"this_property": ["The learned potential PET-OMat, first guess at the structure, which DFT may not use (8 atoms): 10 s on 4 vCPUs (AMD EPYC).", "The learned potential PET-OMat, screening and relaxations of candidate slabs, 4 runs (at most 128 atoms): from 2.3 min (1 face) to 11 min (12 faces) on 16 vCPUs (AMD EPYC), summing to 20 min.", "r²SCAN single point, 9 runs (cell with vacuum): from 24 s (48 atoms, 9 k-points) to 5.3 min (72 atoms, 48 k-points) on 16 vCPUs, summing to 13 min.", "r²SCAN single point, 5 runs: from 11 s (8 atoms, 120 k-points) to 2.2 min (8 atoms, 1,728 k-points) on 4 vCPUs, summing to 3.2 min.", "r²SCAN relaxation in a fixed cell, 5 runs (6 k-points, cell with vacuum): from 34 s (40 atoms, 7 steps) to 1.8 min (72 atoms, 9 steps) on 16 vCPUs (Intel Xeon), summing to 5.9 min.", "r²SCAN single point with band energies, 2 runs (cell with vacuum): 1.8 min (64 atoms, 12 k-points, bands at 22 k-points) and 1.9 min (72 atoms, 9 k-points, bands at 17 k-points) on 16 vCPUs (Intel Xeon).", "r²SCAN single point with band energies, 2 runs (8 atoms, bands at 1 k-point): 4 s (5×5×5 k-mesh) and 8 s (75 k-points) on 4 vCPUs.", "HSE06 single point with band energies (8 atoms, 5×5×5 k-mesh, bands at 2 k-points): 21 s on 16 vCPUs (Intel Xeon).", "Together these used 12 vCPU-hours.", "These runs were for 4 cuts of its faces together."]}}